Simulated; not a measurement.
{"formula": "Ca2BiF", "space_group": "P2_1/c", "property": "point defect", "of": {"defect": "La on Ca's site", "site": ["Ca", "4e", 0.3574, 0.5064, 0.2185]}, "method": {"name": "r²SCAN+rVV10 supercell at one k-point, searched from several starting structures in PBEsol, corrected for its size, and set against HSE06's band edges", "program": "VASP 6.6.1, with our DFT code for the band edges and the permittivity, and pydefect 0.10.1 for the correction"}, "notes": ["Charges from +1 to −3 were calculated, in a supercell of 48 atoms whose images lie 9.7 Å apart. There, at one mean-value k-point, away from Γ, VASP relaxed 17 defect structures with PBEsol, and then, with r²SCAN+rVV10, the best at each charge that the defect held. A relaxation stops, often at its first step in the second functional, once it is predicted to gain under 4 meV more in the first or 8 meV in the second, and that gain is counted. One that runs out of steps may have up to 50 meV left. The size correction (after Kumagai and Oba) uses a static permittivity of 13 to 29 by axis. Of two sites it is on the one that is lowest at a charge of +1, by 0.61 eV in PBEsol. Its other charges were started only there, and on another site its levels may differ.", "Where La has a partly filled d or f shell, its levels are less sure, since r²SCAN misplaces such a shell.", "Only the nearest neighbours are listed, so longer bonds may be left out.", "The remaining notes are on the crystal's structure and ground state.", "Without spin–orbit coupling, the gap in r²SCAN+rVV10 of a compound of Pb, Bi or Po can be far wider than the real one, as it is in PbTe and Bi₂Te₃.", "With spin–orbit coupling a gap in r²SCAN+rVV10 is usually too narrow, so it needn't be nearer the real one than the gap without."], "caution": "Some of these results are doubtful; see the notes after them.", "structure": {"cell": {"a": 9.001, "b": 6.67, "c": 7.064, "beta": 101.91}, "sites": [["Ca", "4e", 0.0428, 0.2398, 0.3807], ["Ca", "4e", 0.3574, 0.5064, 0.2185], ["Bi", "4e", 0.2821, 0.5113, 0.688], ["F", "4e", 0.0993, 0.0449, 0.6561]], "relaxed_in": "r²SCAN+rVV10", "starting_structure": "a calculated one from the Alexandria database"}, "values": {"host_band_gap_eV": 1.56, "stable_charges": [1, 0], "transition_levels": [{"charges": "+1/0", "above_valence_band_eV": null, "below_conduction_band_eV": null}], "formation_energy_with_fermi_level_at_valence_band_top_eV": {"+1": -0.52, "0": null, "-1": 2.49, "-2": 4.42}, "formation_energy_with_fermi_level_in_mid_gap_eV": 0.26, "growth_for_these_energies": {"favours_the_defect": "most", "chemical_potentials_from_elements_at_0_K_eV": {"La": -0.65, "Ca": -0.5}, "in_equilibrium_with": ["the phases into which the crystal would decompose, in its place", "solid CaF₂ from the Materials Project", "solid Ca₅Bi₃F (structure by analogy)", "solid Ca₅Bi₃ from the Materials Project", "solid Ca₃LaBi₃ (structure by analogy)"]}, "unpaired_electrons": {"+1": 0, "0": 1}}, "ground_state": {"method": "r²SCAN+rVV10", "program": "our DFT code", "energy_above_hull_meV_per_atom": 18, "magnetic_order": "none"}, "notes_on_the_results": {"notes": ["Aligned by the mean electrostatic potential, HSE06's valence-band top lies 0.11 eV below r²SCAN+rVV10's, and its conduction-band bottom level with r²SCAN+rVV10's, whose gap is 1.45 eV with the supercell's settings. These values leave out spin–orbit coupling, which narrows the ground state's gap by 0.42 eV. Unless it is said below, a deep level stays put while those edges move, so its depth changes by that edge's shift.", "It isn't known whether the defect can turn negative.", "At a charge of +1, it has 1 F at 2.45 Å and 3 Bi at 3.17 to 3.48 Å, where Ca had 1 F at 2.30 Å and 3 Bi at 3.18 to 3.52 Å. At a charge of 0, with one unpaired electron and 46% of the atoms' spin on one La, it has 1 F at 2.49 Å and 4 Bi at 3.24 to 3.49 Å, where Ca had 1 F at 2.30 Å and 4 Bi at 3.18 to 3.52 Å.", "These energies put the crystal 18 meV per atom above its competing phases of other formulas, which is within the functional's error, so it is taken as level with them, which narrows the chemical potentials' range or fixes them.", "At a charge of 0 the electron settles on La, whose empty 4f levels r²SCAN puts too low, so that charge's energy and levels aren't settled.", "These numbers aren't settled, and are only for information. With the Fermi level at the valence-band top, the formation energy came out at 0.92 eV at a charge of 0. Counted from the valence-band top, the runs put the level (+1/0) at 1.44 eV.", "With the Fermi level at the valence-band top, the formation energy is 6.61 eV at a charge of −3. By these runs that charge is never stable, and in a larger cell the defect may not keep it.", "F₂ is taken as no richer than at 1000 K and 1 bar, and all else is at 0 K. With the Fermi level less than 0.52 eV above the valence-band top its energy is below zero, so it would form until it had pushed the Fermi level back."], "on_the_method": {"known_error": "Twenty donors' levels were 0.15 eV from measured ones on average, but the seven deeper than 0.1 eV were 0.4 off and the worst 1.4; formation energies were 0.5 eV off for Schottky and Frenkel pairs, nearly all in halides, and a like calculation of neutral oxygen vacancies was 0.8 eV off."}}, "run_times": {"this_property": ["Our DFT code, r²SCAN single point (16 atoms, 24 k-points): 14 s on 4 vCPUs (AMD EPYC).", "Our DFT code, r²SCAN single point (16 atoms, 90 k-points): 11 s on 16 vCPUs (AMD EPYC).", "Our DFT code, r²SCAN single point with band energies (16 atoms, 24 k-points, bands at 74 k-points): 17 s on 16 vCPUs (AMD EPYC).", "Our DFT code, r²SCAN single point with band energies, 3 runs (16 atoms): from 17 s (24 k-points, bands at 10 k-points) to 24 s (24 k-points, bands at 22 k-points) on 4 vCPUs (AMD EPYC), summing to 62 s.", "Our DFT code, HSE06 single point with band energies (16 atoms, 40 k-points, bands at 2 k-points): 2.1 min on 32 vCPUs (AMD EPYC).", "Our DFT code, r²SCAN DFPT Γ-point phonons, permittivity and Born charges with their ground state (16 atoms, 36 k-points, 100-point k-mesh for the density and further k-points of its own for the field's response): 2.0 min on 16 vCPUs (AMD EPYC).", "pydefect, finite-size charge corrections, 23 runs: 2 to 3 s each on 4 vCPUs (AMD EPYC), summing to 53 s.", "Its runs, timed or not, include those on the perfect crystal, and any on an element, but not those behind its hull of competing phases."]}}